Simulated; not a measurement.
{"formula": "Li2UCl6", "space_group": "P-31m", "property": "magnetic ground state among collinear orders", "method": {"name": "r²SCAN+U (U = 1 eV on uranium)", "program": "dft", "known_error": "On oxides and halides of Ce and uranium we have tested it on only two measured magnets, which are too few to give its error."}, "notes": ["The moments are spins alone, and a site's is that within a sphere whose radius is about 0.4 of its atom's shortest bond.", "The values with spin–orbit coupling rest on a further run, with no atom moved and the spins started along c. All the others leave it out. A small change in an actinide's spin doesn't show that the coupling matters little.", "The moments on uranium are the spins alone, without the orbital moment, which opposes the spin and is usually as large or larger. The real moments on uranium, and their order, may be quite different, or they may vanish.", "In our tests on UO₂, CeO₂ and CeF₃, the gap in r²SCAN+U was about 1 to 3 eV too narrow (against the measured gaps in Chen and Kaltsoyannis, J. Phys. Chem. C 126, 11426, 2022; Lukens et al., Chemical Science, 2023; and Itoh et al., Journal of Luminescence, 2009).", "With spin–orbit coupling a gap in r²SCAN+U is usually too narrow, so it needn't be nearer the real one than the gap without."], "caution": "Some of these results are doubtful; see the notes after them.", "values": {"magnetic_order": "ferromagnetic", "kind_of_order_is_decided_in_this_method": false, "net_moment_μB_per_formula_unit": 2.0, "magnetisation_T": 0.11, "site_moments_μB": {"U": 1.89}, "with_spin_orbit": {"sizes_of_spin_moments_μB": {"U": 1.78}, "net_spin_moment_μB_per_formula_unit": 1.9}, "without_it_on_the_same_k_points": {"sizes_of_spin_moments_μB": {"U": 1.89}, "net_spin_moment_μB_per_formula_unit": 2.0}, "list_of_orders": [{"order": "spins opposed in all of the U–U pairs at 6.01 Å and none at 6.40 Å", "energy_meV_per_magnetic_atom": 0.0}, {"order": "parallel spins", "energy_meV_per_magnetic_atom": 0}, {"order": "spins opposed in all of the U–U pairs at 6.01 Å and 2/3 at 6.40 Å", "energy_meV_per_magnetic_atom": 0.0}, {"order": "spins opposed in none of the U–U pairs at 6.01 Å and 2/3 at 6.40 Å", "energy_meV_per_magnetic_atom": 0.1}]}, "structure": {"cell": {"a": 6.401, "c": 6.011}, "sites": [["Li", "2c", "1/3", "2/3", 0], ["U", "1b", 0, 0, 0.5], ["Cl", "6k", 0.3348, 0, 0.2421]], "relaxed_in": "r²SCAN+U (U = 1 eV on uranium)", "starting_structure": "a calculated one from the Materials Project"}, "ground_state": {"method": "r²SCAN+U", "program": "dft", "energy_above_hull_meV_per_atom": 10}, "notes_on_the_results": {"notes": ["By their coarse meshes of k-points, the list's energies can be several meV off.", "The lowest orders that were compared lie within 1 meV per magnetic atom of each other, so in this method the crystal would order only below about 10 K, if at all, unless other pairs of spins couple more strongly.", "The magnetic order is undecided, since the lowest states are too close to rank with confidence. One of them has opposed spins and no net moment, and the values are for another.", "This is the lowest state found from five collinear starts. The list's distances and energies, per U, are from rougher runs with fewer k-points, on the structure relaxed from parallel spins. With the full k-points, and relaxed only where that promised a gain, the best other state lies within 0.1 meV per U of it. The gap depends on the order: in r²SCAN+U and on the same k-points, another state, with opposed spins and no net moment, has a gap that is 0.09 eV wider. The list leaves out the state without moments, which lies at +1232.", "The electrons with a U may settle in several states, and this is the lowest that a search found in this cell."]}}